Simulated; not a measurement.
{"formula": "TiVCr", "space_group": "I4mm", "property": "magnetic ground state among collinear orders", "method": {"name": "r²SCAN", "program": "dft", "known_error": "On metals of V to Ni other than oxides and halides in our tests, it told rightly whether a magnet has a net moment or is an antiferromagnet in 82 of 96, made strong magnets' net moments 14% too large on average, and gave moments to 13 of 22 that have no magnetic order. Its competing phases and elements may have used any of our builds. Put on one zero, their energies agreed within 0.13 meV per atom in nine of ten, but about one magnetic run in fifty ended in another state."}, "notes": ["The moments are spins alone, and a site's is that within a sphere whose radius is about 0.4 of its atom's shortest bond.", "r²SCAN puts the magnetic metals Cr, Fe and Co too low in energy beside many of their compounds, so one that has been made can seem unstable, most of all where that element is among its competing phases.", "Plain r²SCAN's moments in the antiferromagnetic metals that we tested were about right where the measured ones are large, but 1 to 2 μB too high where those are about 2 μB or less. Plain r²SCAN also gives moments, small or large, to many metals that have no magnetic order."], "caution": "Some of these results are doubtful; see the notes after them.", "values": {"magnetic_order": "antiferromagnetic", "kind_of_order_is_decided_in_this_method": true, "net_moment_μB_per_formula_unit": 0.0, "site_moments_μB": {"Ti": [0.19, -0.19], "V": [1.46, -1.46], "Cr": [1.91, -1.91]}, "list_of_orders": [{"order": "the ground state's order (spins opposed in all of the Cr–V pairs at 2.48 Å, none of the V–V pairs at 3.01 Å and none of the Cr–V pairs at 3.37 Å)", "energy_meV_per_magnetic_atom": -48}, {"order": "Cr opposed to V (spins opposed in all of the Cr–V pairs at 2.48 Å, none of the V–V pairs at 3.01 Å and all of the Cr–V pairs at 3.37 Å) (0.8 μB on V and 1.3 μB on Cr)", "energy_meV_per_magnetic_atom": 0}, {"order": "spins opposed in half of the Cr–V pairs at 2.48 Å, all of the V–V pairs at 3.01 Å and all of the Cr–V pairs at 3.37 Å (0.4 μB on V and 0.8 μB on Cr)", "energy_meV_per_magnetic_atom": 34}]}, "structure": {"cell": {"a": 3.052, "c": 9.322}, "sites": [["Ti", "2a", 0, 0, 0], ["V", "2a", 0, 0, 0.3139], ["Cr", "2a", 0, 0, 0.6747]], "relaxed_in": "r²SCAN", "starting_structure": "a calculated one from the Alexandria database"}, "ground_state": {"method": "r²SCAN", "program": "dft", "energy_above_hull_meV_per_atom": 60}, "notes_on_the_results": {"notes": ["By their coarse meshes of k-points, the list's energies can be several meV off.", "The crystal's relaxation began in space group Cm with 3 atoms in the primitive cell, and ended within 0.03 Å of the higher symmetry of space group I4mm.", "Spins are opposed in all of the Cr–V pairs at 2.52 Å and in none of the Cr–Cr pairs at 3.05 Å. The spins form alternating (100) layers, 1.5 Å apart.", "This is the lowest state found from 15 collinear starts. The list's distances and energies, per V or Cr atom, are from rougher runs with fewer k-points, on the structure relaxed from parallel spins. With the two compared states relaxed and with the full k-points, this state lies 53 meV per V or Cr atom below the state that parallel spins led to. Some spins of a parallel start turned over by themselves, so there is no relaxed parallel state to compare with. The list leaves out further states, from +34 up."]}}